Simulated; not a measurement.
{"formula": "K5Np3O12", "space_group": "P-62m", "property": "Mössbauer parameters", "of": {"nucleus": "237Np"}, "method": {"name": "r²SCAN", "program": "dft", "known_error": "In our tests its isomer shifts missed 6 measured ones by 6 mm/s on average, of a range of 92."}, "notes": ["The parameters are for atoms at rest. They are calculated with harder PAW data than usual. Velocities are for the γ ray of 59.54 keV. They are calculated without the U, on the structure and in the magnetic order that r²SCAN+U gave. The coupling is eQVzz, for the ground level's tabulated quadrupole moment Q of +3886 mb (Stone, IAEA, INDC(NDS)-0833, 2021).", "The isomer shift is against NpAl₂, from the density at the nucleus by a straight line that is fitted to the measured shifts of 6 sites. So few sites, of which only one is in a metal, make the known error itself unsure. The one of Np(VI) was missed by 16 mm/s when it was left out of the fit. We haven't compared this nucleus's calculated couplings with measured ones.", "Spin–orbit coupling is left out, which can move the gradients at and beside Np. In our tests it moved some heavy elements' by next to nothing, and Bi's in Bi₂Se₃ by over half.", "The gradients are those of the magnetic state, whose order, uneven filling of the orbitals or slight distortion can give a site a gradient or an asymmetry that the structure's symmetry forbids.", "The line was fitted to shifts from −57 to +35 mm/s, so one outside that range may be further off.", "The remaining notes are on the crystal's structure and ground state.", "The ground state's moments on neptunium are the spins alone, without the orbital moments that spin–orbit coupling brings. The real moments on neptunium, and their order, may be quite different, or they may vanish.", "r²SCAN+U can choose the wrong magnetic order, or give one to a crystal that really has none."], "caution": "The crystal's structure or ground state is in some doubt; see the notes after the results.", "structure": {"cell": {"a": 10.66, "c": 3.491}, "sites": [["K", "2c", "1/3", "2/3", 0], ["K", "3f", 0.2855, 0, 0], ["Np", "3g", 0.6605, 0, 0.5], ["O", "3f", 0.5392, 0, 0], ["O", "3f", 0.7809, 0, 0], ["O", "6k", 0.2019, 0.7661, 0.5]], "relaxed_in": "r²SCAN+U (U = 1 eV on Np)", "starting_structure": "a calculated one from the Alexandria database"}, "values": {"sites": {"Np": {"isomer_shift_mm_per_s": -61, "quadrupole_coupling_mm_per_s": null}}}, "ground_state": {"method": "r²SCAN+U", "program": "dft", "energy_above_hull_meV_per_atom": 52, "magnetic_order": "antiferromagnetic", "kind_of_order_is_decided_in_this_method": false}, "notes_on_the_results": {"notes": ["At Np the calculation gives a quadrupole coupling eQVzz of −207.46 mm/s, from Vzz = −106 along c and η = 0.31, with Vzz in 10²¹ V/m².", "No quadrupole coupling is given as a value, since the f shell may be partly filled, and this calculation can't be relied on for which of its orbitals are filled.", "No hyperfine field is given, since at Np it usually comes mostly from the 5f electrons' orbital moment, which needs spin–orbit coupling.", "The remaining notes are on the crystal's structure and ground state.", "The magnetic order is undecided, since the lowest states are too close to rank with confidence.", "The electrons with a U may settle in several states, and this is the lowest that a search found in this cell.", "The crystal comes out as a metal with its U, which suits insulators: a U favours moments, and an order of charges or orbitals that would open a gap can be missed."]}, "run_times": {"this_property": ["r²SCAN single point, 2 runs (40 atoms, spin-polarised): 4.0 min (36 k-points) and 7.7 min (175 k-points) on 16 vCPUs (Intel Xeon).", "r²SCAN single point with electric field gradients, 2 runs (40 atoms, spin-polarised, 800 eV cutoff): 13 min (96 k-points) and 20 min (200 k-points) on 16 vCPUs (Intel Xeon).", "Together these used 12 vCPU-hours."]}}